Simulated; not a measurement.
{"formula": "Os3Sn7", "space_group": "Im-3m", "property": "Mössbauer parameters", "of": {"nucleus": "119Sn"}, "method": {"name": "r²SCAN", "program": "dft", "known_error": "In our tests its isomer shifts missed 27 measured ones by 0.12 mm/s on average, and its splittings were typically a quarter off, and too large for tin(II)."}, "notes": ["The parameters are for atoms at rest. Velocities are for the γ ray of 23.87 keV. The splitting has the sign of eQVzz, for the excited level's tabulated quadrupole moment Q of −132 mb (Stone, IAEA, INDC(NDS)-0833, 2021). A site's number counts its element's sites in the structure's order.", "The isomer shift is against CaSnO₃ or SnO₂, from the density at the nucleus by a straight line that is fitted to the measured shifts of 27 sites. How well it ranks similar crystals hasn't been tested.", "Spin–orbit coupling is left out, which can move the gradients at and beside Os and Sn. In our tests it moved some heavy elements' by next to nothing, and Bi's in Bi₂Se₃ by over half.", "The remaining notes are on the crystal's structure and ground state.", "The measured crystal that matches it was made under high pressure, and may be only metastable at normal pressure.", "r²SCAN puts grey tin, the reference for Sn, about 0.1 eV per atom too far below white tin, the metal (against the real difference in Mehl et al., arXiv:2010.07168). So a metal's formation energy can be about 0.1 eV too high for each Sn atom, as our fit to measured intermetallics also finds, with a wide scatter. That changes its energy above the hull only where elemental Sn is a competing phase."], "structure": {"cell": {"a": 9.43}, "sites": [["Os", "12e", 0.3439, 0, 0], ["Sn", "12d", 0.25, 0, 0.5], ["Sn", "16f", 0.1605, 0.1605, 0.1605]], "relaxed_in": "r²SCAN", "starting_structure": "a measured one from the Crystallography Open Database"}, "values": {"sites": {"Sn1": {"isomer_shift_mm_per_s": 1.99, "quadrupole_splitting_mm_per_s": 1.8, "Vzz_1e21_V_per_m2": -21.7, "asymmetry": 0, "Vzz_axis": "along ⟨100⟩"}, "Sn2": {"isomer_shift_mm_per_s": 1.81, "quadrupole_splitting_mm_per_s": -0.99, "Vzz_1e21_V_per_m2": 11.9, "asymmetry": 0, "Vzz_axis": "along ⟨111⟩ (towards a neighbouring Sn)"}}, "mean_isomer_shift_mm_per_s": 1.89}, "ground_state": {"method": "r²SCAN", "program": "dft", "energy_above_hull_meV_per_atom": 52, "magnetic_order": "none"}, "notes_on_the_results": {"notes": ["By Löwdin's projections, Sn1's valence shell holds 1.49 s and 2.47 p electrons, of which the p orbital along the axis of Vzz holds 0.97 electrons, and the two across it 0.75 each on average; Sn2's valence shell holds 1.37 s and 2.57 p electrons, of which the p orbital along the axis of Vzz holds 0.79 electrons, and the two across it 0.89 each on average. These counts move charge from anions to cations, so they compare only between sites with like neighbours, and to about 0.03 electron. In our tests such counts followed large changes of a gradient, but not always those of about 10%. In a few test crystals an s electron was worth about +3.6 mm/s of shift, and a p electron −0.4."]}, "run_times": {"this_property": ["r²SCAN single point with electric field gradients (20 atoms, 8×8×8 k-mesh): 12 s on 16 vCPUs (AMD EPYC).", "r²SCAN single point with electric field gradients (20 atoms, 6×6×6 k-mesh): 26 s on 4 vCPUs (AMD EPYC).", "r²SCAN single point (20 atoms, 6×6×6 k-mesh): 40 s on 4 vCPUs (AMD EPYC).", "Together these used 7.6 vCPU-minutes."]}}